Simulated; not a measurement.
{"formula": "BaInSi", "space_group": "P6_3/mmc", "property": "Bader charges", "method": {"name": "r²SCAN, with Bader's analysis of the density", "program": "our DFT code", "known_error": "In our tests on over 100 crystals, our DFT code's and VASP's mean charges of an element differed by 0.01 e in the median, and by about 0.3 e at most, in perchlorates, where our DFT code's match a calculation with all the electrons."}, "notes": ["Sites are numbered by element in the order of the structure's list, and are given only where an element's atoms differ by 0.05 e or more.", "A Bader charge is not an oxidation state: in a salt it's usually smaller, and in an alloy it also counts how the atoms share the space.", "Our own script averages the atoms' charges, and gives any maximum of the density on a bond between two like atoms of a non-metal or metalloid to those atoms.", "Electrons between the atoms, as in an electride, count as an atom's unless the density has a maximum there."], "structure": {"cell": {"a": 4.524, "c": 20.754}, "sites": [["Ba", "2a", 0, 0, 0], ["Ba", "2b", 0, 0, 0.25], ["In", "4f", "1/3", "2/3", 0.136], ["Si", "4f", "1/3", "2/3", 0.6112]], "relaxed_in": "r²SCAN", "starting_structure": "a calculated one from the Alexandria database"}, "values": {"mean_charges_e": {"Ba": 1.22, "In": -0.27, "Si": -0.95}, "charges_of_unlike_sites_e": {"Ba1": 1.24, "Ba2": 1.19}, "mean_basin_volumes_Å3": {"Ba": 29.7, "In": 30.3, "Si": 31.9}}, "ground_state": {"method": "r²SCAN", "program": "our DFT code", "energy_above_hull_meV_per_atom": 70, "magnetic_order": "none"}, "run_times": {"this_property": ["Our DFT code, r²SCAN single point with Bader charges (12 atoms, 363 k-points): 41 s on 4 vCPUs (Intel Xeon)."]}}